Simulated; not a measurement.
{"formula": "GdYZr2Sb2", "space_group": "I4mm", "property": "Mössbauer parameters", "of": {"nucleus": "121Sb"}, "method": {"name": "r²SCAN+rVV10", "program": "dft", "known_error": "In our tests its isomer shifts missed 16 measured ones by 0.5 mm/s on average, and its quadrupole couplings missed 83 measured ones of various elements, three of them Sb's, by 10% in the median."}, "notes": ["The parameters are for atoms at rest. Velocities are for the γ ray of 37.13 keV. The coupling is eQVzz, for the ground level's tabulated quadrupole moment Q of −543 mb (Stone, IAEA, INDC(NDS)-0833, 2021). A site's number counts its element's sites in the structure's order.", "The hyperfine field rests on the calculated magnetic order, leaves out its orbital and dipolar parts, and isn't given as a value. At Sb in Pd₂MnSb it was 15% too large (Phys. Rev. C 13, OSTI 7362589).", "The isomer shift is against InSb, from the density at the nucleus by a straight line that is fitted to the measured shifts of 16 sites. In our tests that line put InSb itself at +0.47 mm/s, and not at zero. How well it ranks similar crystals hasn't been tested.", "Spin–orbit coupling is left out, which can move the gradients at and beside Gd and Sb. In our tests it moved some heavy elements' by next to nothing, and Bi's in Bi₂Se₃ by over half.", "The gradients are those of the magnetic state, whose order, uneven filling of the orbitals or slight distortion can give a site a gradient or an asymmetry that the structure's symmetry forbids."], "caution": "The crystal's structure or ground state is in some doubt; see the notes after the results.", "values": {"sites": {"Sb1": {"isomer_shift_mm_per_s": 2.07, "quadrupole_coupling_mm_per_s": -1.48, "Vzz_1e21_V_per_m2": 3.38, "asymmetry": 0, "Vzz_axis": "along c (towards a neighbouring Y)", "contact_hyperfine_field_T": null}, "Sb2": {"isomer_shift_mm_per_s": 2.12, "quadrupole_coupling_mm_per_s": -0.55, "Vzz_1e21_V_per_m2": 1.26, "asymmetry": 0, "Vzz_axis": "along c (towards a neighbouring Gd)", "contact_hyperfine_field_T": null}}, "mean_isomer_shift_mm_per_s": 2.1}, "structure": {"cell": {"a": 4.263, "c": 16.744}, "sites": [["Gd", "2a", 0, 0, 0], ["Y", "2a", 0, 0, 0.3558], ["Zr", "4b", 0, 0.5, 0.1785], ["Sb", "2a", 0, 0, 0.5478], ["Sb", "2a", 0, 0, 0.8091]], "relaxed_in": "r²SCAN+rVV10", "starting_structure": "a calculated one from the Open Quantum Materials Database"}, "ground_state": {"method": "r²SCAN+rVV10", "program": "dft", "energy_above_hull_meV_per_atom": 8, "magnetic_order": "antiferromagnetic", "kind_of_order_is_decided_in_this_method": false}, "notes_on_the_results": {"notes": ["At Sb1 the calculation gives a contact hyperfine field of size 21.4 T.", "At Sb2 the calculation gives a contact hyperfine field of size 6.1 T.", "By Löwdin's projections, Sb1's valence shell holds 1.45 s and 3.80 p electrons, of which the p orbital along the axis of Vzz holds 1.27 electrons, and the two across it 1.27 each on average; Sb2's valence shell holds 1.46 s and 3.84 p electrons, of which the p orbital along the axis of Vzz holds 1.28 electrons, and the two across it 1.28 each on average. These counts move charge from anions to cations, so they compare only between sites with like neighbours, and to about 0.03 electron. In our tests an imbalance of under 0.2 electron followed the gradient poorly. In a few test crystals an s electron was worth about −19 mm/s of shift, and a p electron +1.", "The remaining notes are on the crystal's structure and ground state.", "The magnetic order is undecided, since the lowest states are too close to rank with confidence.", "r²SCAN+rVV10 can choose the wrong magnetic order in a metal."]}, "run_times": {"this_property": ["r²SCAN+rVV10 single point with electric field gradients, 2 runs (12 atoms, spin-polarised): 22 s (288 k-points) and 32 s (676 k-points) on 16 vCPUs (AMD EPYC).", "r²SCAN+rVV10 single point (12 atoms, 288 k-points, spin-polarised): 25 s on 16 vCPUs (AMD EPYC).", "Together these used 21 vCPU-minutes."]}}